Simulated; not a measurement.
{"formula": "RhIrCuGe", "space_group": "F-43m", "property": "optical response and colour of a metal", "method": {"name": "r²SCAN", "program": "dft", "known_error": "In our tests on 21 metals, its reflectance near 633 nm missed the measured one by 4 percentage points in the median, but by 19 to 28 in copper, TiN and AuAl₂, and in an earlier test by 38 in VN."}, "notes": ["The spectrum is that of independent particles, without local fields or spin–orbit coupling. The free electrons' damping isn't calculated, but taken as 0.1 eV. The transitions between bands are smeared by 0.1 eV, and their lifetimes, which would smooth peaks and dips, are left out.", "A reflectance is a flat surface's at normal incidence, and the colour is that of its mirror reflection in daylight. They and ε are means over polarisations. The film is free-standing and has that mean ε, and the sunlight is AM1.5G. The sphere is far smaller than the wavelength, and a value for a range is a mean over photon energy.", "r²SCAN puts the filled d bands of Cu too high, so any transitions from them begin too low, in a true metal by some tenths of an eV.", "The lowest plasmon is taken as the first energy at which ε₁ rises through zero with an ε₂ under 2, or under 5 if that zero is sharp. The strongest peak of energy loss can lie far higher. Over 8 eV ε₁ often grazes zero, so the plasmon can be many eV wide, and another zero could have counted. Its energy hasn't been tested against measurement."], "structure": {"cell": {"a": 5.953}, "sites": [["Rh", "4a", 0, 0, 0], ["Ir", "4b", 0.5, 0.5, 0.5], ["Cu", "4c", 0.25, 0.25, 0.25], ["Ge", "4d", 0.75, 0.75, 0.75]], "relaxed_in": "r²SCAN", "starting_structure": "a calculated one from the Alexandria database"}, "values": {"unscreened_plasma_energy_of_free_electrons_eV": 5.7, "lowest_plasmon_eV": 20.45, "interband_onset_eV": null, "reflectance_percent": {"450 nm": 49, "550 nm": 52, "633 nm": 57, "650 nm": 57}, "permittivity_at_633_nm": {"ε1": -3.1, "ε2": 20}, "interband_ε2": {"0.5 eV": 13, "0.75 eV": 17, "1 eV": 24, "1.25 eV": 24, "1.5 eV": 25, "2 eV": 18, "3 eV": 10, "5 eV": 6.8}, "plasmonic_quality_−ε1/ε2_at_633_nm": 0.16, "colour_CIELAB": {"L*": 77, "a*": 1, "b*": 4, "C*": 4}, "sunlight_absorbed_by_an_opaque_piece_percent": 43, "daylight_through_a_10_nm_film_percent": 26, "absorption_of_a_small_sphere_in_water_um2_per_um3": {"400 to 700 nm": 17, "700 to 1350 nm": 5.6}, "mean_interband_ε2_from_800_to_2500_nm": 21}, "ground_state": {"method": "r²SCAN", "program": "dft", "energy_above_hull_meV_per_atom": 33, "magnetic_order": "none"}, "notes_on_the_results": {"notes": ["The mean ε₁ first rises through zero at 1.34 eV, but with an ε₂ of 24 that is too damped to count as a plasmon. The lowest zero that is sharp, or has little loss, is the plasmon at 20.45 eV.", "Up to 8 eV, the mean ε₂ of the transitions between bands has local peaks of 26 at 1.2 eV, 8.7 at 5.4 eV and 9.0 at 7.2 eV. It is already over 1 at 0.3 eV, the lowest energy that is looked at, so no onset is given. A clear window, in which it stays under 1 just above the plasmon, is looked for only where the plasmon lies under 5 eV.", "Between 0.5 and 5 eV, a small sphere of it in water absorbs with its most prominent peak at 4.72 eV, where its cross-section for each volume is 54 μm² per μm³ and ε is 0.39 + 7.3i. The sphere's plasmon needs ε₁ near −3.5 and a small ε₂."]}, "run_times": {"this_property": ["r²SCAN single point with independent-particle optics (4 atoms, 10×10×10 k-mesh, 62 bands, k·p interpolation between the k-points): 35 s on 4 vCPUs (AMD EPYC)."]}}